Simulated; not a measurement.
{"formula": "C12H8CuN4O2", "space_group": "P2_1", "property": "refractive index and optical absorption", "method": {"name": "r²SCAN+rVV10 by independent particles, moved to HSE06's gap, without excitons, local fields, phonons or spin–orbit coupling", "program": "dft", "known_error": "We have no test on magnets, and in our tests on 54 other crystals with direct gaps over 1.2 eV, it missed the refractive index measured below the gap by 3% on average."}, "notes": ["The onsets share the error of HSE06's gap. In our tests on nine magnetic oxides of copper, HSE06's gap was always wider than the measured one, by 1.4 eV on average.", "The remaining notes are on the crystal's structure and ground state.", "r²SCAN makes azides too stable beside N₂. So an azide can seem stable though the real one would release energy by giving off N₂.", "r²SCAN binds monovalent Cu in oxides too weakly against divalent Cu and the metal, by about 0.1 eV for each Cu atom in our test against measurement. So it makes Cu₂O unstable against CuO and Cu, though the real one is stable.", "Without a U, the gap in r²SCAN+rVV10 of a compound with moments on an open d shell can be several times too narrow.", "r²SCAN+rVV10 can choose the wrong magnetic order, or give one to a crystal that really has none."], "caution": "Some of these results are doubtful; see the notes after them.", "values": {"refractive_index_at_long_wavelengths": 1.79, "electronic_permittivity": 3.21, "refractive_index_at_589_nm": 1.84, "refractive_index_at_589_nm_by_polarisation": {"along b": 1.73, "at 52° from a": 1.74, "at 32° from c": 2.03}, "birefringence_at_long_wavelengths": 0.272, "birefringence_at_589_nm": 0.3, "abbe_number": 22, "onset_of_direct_absorption_at_1_per_μm_eV": 3.46, "onset_above_band_gap_eV": 0.33, "onset_of_direct_absorption_at_10_per_μm_eV": 3.99, "direct_absorption_at_589_nm_per_μm": 0, "efficiency_of_an_ideal_solar_cell_0.5_μm_thick_by_direct_absorption_percent": 1.2}, "structure": {"cell": {"a": 8.358, "b": 6.27, "c": 11.516, "beta": 109.5}, "sites": [["Cu", "2a", 0.0126, -0.004, 0.0105], ["C", "2a", 0.1295, 0.2279, 0.8386], ["C", "2a", 0.1264, 0.0689, 0.6387], ["C", "2a", 0.1582, 0.081, 0.5281], ["C", "2a", 0.1721, 0.2364, 0.7229], ["C", "2a", 0.1688, 0.1762, 0.2772], ["C", "2a", 0.2399, 0.2595, 0.5007], ["C", "2a", 0.2533, 0.4153, 0.6964], ["C", "2a", 0.2765, 0.2719, 0.3843], ["C", "2a", 0.2878, 0.4253, 0.587], ["C", "2a", 0.3381, 0.2721, 0.1645], ["C", "2a", 0.4189, 0.3783, 0.3754], ["C", "2a", 0.4499, 0.3784, 0.2645], ["O", "2a", 0.1029, 0.047, 0.8763], ["O", "2a", 0.1222, 0.4053, 0.8886], ["N", "2a", 0.1531, 0.7319, 0.0542], ["N", "2a", 0.1982, 0.1757, 0.1703], ["N", "2a", 0.2894, 0.7326, 0.0388], ["N", "2a", 0.4207, 0.7326, 0.0283], ["H", "2a", 0.0664, 0.9292, 0.6611], ["H", "2a", 0.0519, 0.0996, 0.2759], ["H", "2a", 0.1224, 0.9485, 0.464], ["H", "2a", 0.2891, 0.5447, 0.7625], ["H", "2a", 0.3495, 0.5657, 0.5671], ["H", "2a", 0.3604, 0.2656, 0.0771], ["H", "2a", 0.4403, 0.9579, 0.7452], ["H", "2a", 0.5069, 0.4557, 0.4556]], "relaxed_in": "r²SCAN+rVV10", "starting_structure": "a measured one from the Crystallography Open Database"}, "ground_state": {"method": "r²SCAN+rVV10", "program": "dft", "energy_above_hull_meV_per_atom": 289, "magnetic_order": "ferromagnetic", "kind_of_order_is_decided_in_this_method": false}, "notes_on_the_results": {"notes": ["Every transition is moved up by 2.06 eV, which makes the least direct gap 3.34 eV, as in HSE06. The band gap in HSE06 is 3.12 eV, and without a phonon or the flip of a spin nothing is absorbed between the two.", "The transition across r²SCAN+rVV10's least direct gap, at Γ, is weak: its Kane energy 2|p|²/m is 0.03 eV, as a mean over polarisations. The first transition at that point whose mean Kane energy is 1 eV or more lies 1.28 eV higher.", "Some polarisation reaches 1 per μm at 3.34 eV, and at 4.45 eV all of them do, a spread of 1.11 eV. The first polarisation lies nearly perpendicular to the bc plane and the last at 30° from c, 68° apart. In between, the strongest absorption falls back to 0.00 per μm, at 3.82 eV.", "Up to 10 eV, the mean ε₂, smoothed by 0.1 eV, has 5 peaks, of which the lowest in energy and the most prominent are 0.81 at 4.0 eV, 6.0 at 5.8 eV, 5.2 at 7.5 eV and 1.6 at 9.1 eV.", "Sunlight (AM1.5G) offers 1.3 mA/cm² above the band gap of 3.12 eV, of which a film 500 nm thick on a mirror, with no reflection at its front, absorbs 0.5 by direct transitions. With only the radiative loss of a perfect absorber with that gap, a film's efficiency would be 1.2%. That is as uncertain as the absorption near the edge.", "The shift exceeds the gap that it corrects, so the strength of the absorption near the edge is uncertain. Where that absorption is strong, the index is uncertain too, even at long wavelengths. In a magnet one shift for all transitions is crude, and those within an ion's own shell, which colour many such crystals, are missing. Local fields would lower the index and the absorption most for light polarised perpendicular to its layers. In our tests on four layered semiconductors, that index less the one within the layers was 0.2 to 0.6 too high, so a large birefringence may be half the real one, and a small one many times too small or of the wrong sign.", "The remaining notes are on the crystal's structure and ground state.", "Its volume ends 5% smaller than in the measured structure from which it began. The calculation leaves out thermal and zero-point expansion.", "The magnetic order is undecided, since the lowest states are too close to rank with confidence.", "The gap depends on the order: in r²SCAN+rVV10 and on the same k-points, another state, with opposed spins and no net moment, has a gap that is 0.09 eV wider."]}, "run_times": {"this_property": ["HSE06 single point with band energies (54 atoms, 12 k-points, bands at 6 k-points, spin-polarised): 85 s on 16 vCPUs (AMD EPYC).", "r²SCAN+rVV10 single point with independent-particle optics (54 atoms, 72 k-points, 36-point k-mesh for the optics, 243 bands, k·p interpolation between the k-points, spin-polarised): 2.5 min on 16 vCPUs (AMD EPYC).", "r²SCAN+rVV10 single point with independent-particle optics (54 atoms, 72 k-points, 1 k-point for the optics, 66 empty bands, spin-polarised): 2.9 min on 16 vCPUs (AMD EPYC).", "Together these used 1.8 vCPU-hours."]}}